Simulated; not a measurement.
{"formula": "VFe2Pt9", "space_group": "P4/mmm", "property": "magnetic ground state among collinear orders", "method": {"name": "r²SCAN", "program": "dft", "known_error": "On metals of V to Ni other than oxides and halides in our tests, it told rightly whether a magnet has a net moment or is an antiferromagnet in 82 of 96, made strong magnets' net moments 14% too large on average, and gave moments to 13 of 22 that have no magnetic order. Its competing phases and elements may have used any of our builds. Put on one zero, their energies agreed within 0.13 meV per atom in nine of ten, but about one magnetic run in fifty ended in another state."}, "notes": ["The moments are spins alone, and a site's is that within a sphere whose radius is about 0.4 of its atom's shortest bond.", "A label such as Pt1 counts that element's sites, in the structure's order.", "The values with spin–orbit coupling rest on a further run, with no atom moved and the spins started along c. All the others leave it out.", "Plain r²SCAN's moments in the antiferromagnetic metals that we tested were about right where the measured ones are large, but 1 to 2 μB too high where those are about 2 μB or less. Plain r²SCAN also gives moments, small or large, to many metals that have no magnetic order."], "caution": "Some of these results are doubtful; see the notes after them.", "structure": {"cell": {"a": 3.892, "c": 11.641}, "sites": [["V", "1a", 0, 0, 0], ["Fe", "2g", 0, 0, 0.3368], ["Pt", "1c", 0.5, 0.5, 0], ["Pt", "2e", 0, 0.5, 0.5], ["Pt", "2h", 0.5, 0.5, 0.3332], ["Pt", "4i", 0, 0.5, 0.1663]], "relaxed_in": "r²SCAN", "starting_structure": "a calculated one from the Alexandria database"}, "values": {"magnetic_order": "antiferromagnetic", "kind_of_order_is_decided_in_this_method": true, "net_moment_μB_per_formula_unit": 0.0, "site_moments_μB": {"V": [1.47, -1.47], "Fe": [3.61, -3.61], "Pt1": [0.1, -0.1], "Pt3": [0.23, -0.23], "Pt4": [0.15, -0.15]}, "with_spin_orbit": {"sizes_of_spin_moments_μB": {"V": 1.45, "Fe": 3.6, "Pt": {"from": 0.0, "to": 0.21}}}, "without_it_on_the_same_k_points": {"sizes_of_spin_moments_μB": {"V": 1.48, "Fe": 3.61, "Pt": {"from": 0.0, "to": 0.23}}}, "list_of_orders": [{"order": "the ground state's order (spins opposed in all of the Fe–Fe pairs at 3.86 Å, none of the V–V pairs at 3.89 Å, none of the Fe–Fe pairs at 3.89 Å and none of the Fe–V pairs at 3.91 Å)", "energy_meV_per_magnetic_atom": -14.8}, {"order": "parallel spins", "energy_meV_per_magnetic_atom": 0}, {"order": "spins opposed in all of the Fe–Fe pairs at 3.86 Å, none of the V–V pairs at 3.89 Å, none of the Fe–Fe pairs at 3.89 Å and half of the Fe–V pairs at 3.91 Å", "energy_meV_per_magnetic_atom": 6.6}, {"order": "Fe opposed to V (spins opposed in none of the Fe–Fe pairs at 3.86 Å, none of the V–V pairs at 3.89 Å, none of the Fe–Fe pairs at 3.89 Å and all of the Fe–V pairs at 3.91 Å)", "energy_meV_per_magnetic_atom": 45}]}, "ground_state": {"method": "r²SCAN", "program": "dft", "energy_above_hull_meV_per_atom": 0}, "notes_on_the_results": {"notes": ["By their coarse meshes of k-points, the list's energies can be several meV off.", "Spins are opposed in all of the Fe–Fe pairs at 3.80 Å and in none at 3.89 Å. The spins form (001) layers 3.9 Å apart, three up and three down.", "This is the lowest state found from 15 collinear starts. The list's distances and energies, per V or Fe atom, are from rougher runs with fewer k-points, on the structure relaxed from parallel spins. With the two compared states relaxed and with the full k-points, this state lies 15.3 meV per V or Fe atom below parallel spins. The list leaves out further states, from +10.5 up."]}}